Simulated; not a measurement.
{"formula": "In2SnS", "space_group": "I-42d", "property": "Raman spectrum", "method": {"name": "harmonic modes at Γ, from force constants by displacements in r²SCAN+rVV10", "program": "The DFT code, with our own scripts for the modes and their symmetries", "known_error": "In our tests on 8 metals, half of 23 measured Raman lines were met within 2.1%, but three were 13 to 15% off."}, "notes": ["Only a few kinds of bond are examined in naming a mode's motion, so it may also stretch others.", "The lines' areas aren't calculated.", "The k-points can move a metal's low modes far: in our tests a denser mesh raised one by half in one metal, and made a large imaginary one real in another.", "The values leave out spin–orbit coupling."], "caution": "Some of these results are doubtful; see the notes after them.", "values": {"lines_allowed_by_symmetry": 13, "strongest_line_cm-1": null, "strongest_line_percent_of_area": null, "strongest_line_efficiency_1e-9_per_cm_per_sr": null, "total_efficiency_1e-9_per_cm_per_sr": null, "lines": [{"frequency_cm-1": 40, "symmetry": "E", "kinetic_energy_and_motion": "In 59%, Sn 39%"}, {"frequency_cm-1": 53, "symmetry": "E", "kinetic_energy_and_motion": "In 84%"}, {"frequency_cm-1": 61, "symmetry": "B2", "kinetic_energy_and_motion": "In 74%, Sn 20%"}, {"frequency_cm-1": 66, "symmetry": "B1", "kinetic_energy_and_motion": "In 62%, Sn 36%"}, {"frequency_cm-1": 132, "symmetry": "A1", "kinetic_energy_and_motion": "In 100%"}, {"frequency_cm-1": 164, "symmetry": "E", "kinetic_energy_and_motion": "Sn 65%, In 24%"}, {"frequency_cm-1": 171, "symmetry": "B1", "kinetic_energy_and_motion": "Sn 62%, In 30%"}, {"frequency_cm-1": 193, "symmetry": "E", "kinetic_energy_and_motion": "Sn 51%, In 47%"}, {"frequency_cm-1": 197, "symmetry": "B2", "kinetic_energy_and_motion": "In 51%, Sn 49%"}, {"frequency_cm-1": 206, "symmetry": "B2", "kinetic_energy_and_motion": "S 85%, In 15%; stretches In–S"}, {"frequency_cm-1": 212, "symmetry": "B1", "kinetic_energy_and_motion": "S 90%; stretches In–S"}, {"frequency_cm-1": 223, "symmetry": "E", "kinetic_energy_and_motion": "S 83%; stretches In–S"}, {"frequency_cm-1": 232, "symmetry": "E", "kinetic_energy_and_motion": "S 88%; stretches In–S"}], "optical_modes_by_where_symmetry_allows_them": {"Raman": "A1 + 3B1", "Raman and infrared": "3B2 + 6E", "neither Raman nor infrared": "2A2"}}, "structure": {"cell": {"a": 6.196, "c": 12.726}, "sites": [["In", "8d", 0.2672, 0.25, 0.125], ["Sn", "4a", 0, 0, 0], ["S", "4b", 0, 0, 0.5]], "relaxed_in": "r²SCAN+rVV10", "starting_structure": "a calculated one from the Alexandria database"}, "ground_state": {"method": "r²SCAN+rVV10", "program": "dft", "energy_above_hull_meV_per_atom": 80, "magnetic_order": "none"}, "notes_on_the_results": {"notes": ["In r²SCAN+rVV10 the crystal has no gap, so any laser would be in resonance.", "A separate calculation of its harmonic spectrum, by frozen waves, found no imaginary mode at its own wavevectors.", "The remaining notes are on the crystal's structure and ground state.", "The ground state's bands, in r²SCAN+rVV10, touch or overlap only slightly, and that functional can close a real gap."]}, "run_times": {"this_property": ["r²SCAN+rVV10 finite-difference Γ-point phonons with their ground state (8 atoms, 392 k-points): 9.9 min on 16 vCPUs (Intel Xeon)."]}}